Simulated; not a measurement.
{"formula": "Ca2TiWO6", "space_group": "P2_1/c", "property": "Bader charges", "method": {"name": "r²SCAN+U (U = 1.4 eV on Ti and 3 eV on W), with Bader's analysis of the density", "program": "our DFT code", "known_error": "In our tests on over 100 crystals, our DFT code's and VASP's mean charges of an element differed by 0.01 e in the median, and by about 0.3 e at most, in perchlorates, where our DFT code's match a calculation with all the electrons."}, "notes": ["A Bader charge is not an oxidation state: in a salt it's usually smaller, and in an alloy it also counts how the atoms share the space.", "Our own script averages the atoms' charges, and gives any maximum of the density on a bond between two like atoms of a non-metal or metalloid to those atoms.", "The values leave out spin–orbit coupling.", "The remaining notes are on the crystal's structure and ground state.", "The gap in r²SCAN+U may be too narrow, but a U on Mo or W can also open a gap in a crystal that is really a metal.", "The magnetic orders were compared without spin–orbit coupling, which is strong on W, and can change which is lowest.", "r²SCAN+U can choose the wrong magnetic order, or give one to a crystal that really has none."], "caution": "The crystal's structure or ground state is in some doubt; see the notes after the results.", "structure": {"cell": {"a": 5.43, "b": 5.567, "c": 9.44, "beta": 125.44}, "sites": [["Ca", "4e", 0.2626, 0.0487, 0.7488], ["Ti", "2a", 0, 0, 0], ["W", "2d", 0.5, 0, 0.5], ["O", "4e", 0.1596, 0.0254, 0.2478], ["O", "4e", 0.2444, 0.7165, 0.0481], ["O", "4e", 0.3397, 0.2068, 0.0458]], "relaxed_in": "r²SCAN+U (U = 1.4 eV on Ti and 3 eV on W)", "starting_structure": "a calculated one from the Materials Project"}, "values": {"mean_charges_e": {"Ca": 1.6, "Ti": 2.35, "W": 2.51, "O": -1.34}, "mean_basin_volumes_Å3": {"Ca": 11.4, "Ti": 6.8, "W": 10.7, "O": 12.7}}, "ground_state": {"method": "r²SCAN+U", "program": "our DFT code", "energy_above_hull_meV_per_atom": 51, "magnetic_order": "antiferromagnetic"}, "notes_on_the_results": {"notes": ["The remaining notes are on the crystal's structure and ground state.", "The lowest calculated mixture of competing phases rests on the fitted energy of W, with which that metal's compounds are usually off by 0.1 eV for each of its atoms, and seldom by over 0.3. Alloys and other metal-rich compounds of W are left out in r²SCAN+U, and one of them might lower the mixture."]}, "run_times": {"this_property": ["Our DFT code, r²SCAN+U single point with Bader charges (40 atoms, 96 k-points, spin-polarised): 2.2 min on 16 vCPUs (AMD EPYC)."]}}